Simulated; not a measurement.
{"step": "SiI3N(CH3)2* → SiI2N(CH3)2* + I*", "face": "C54-TiSi₂(131)", "about": "Part of a network of reactions for the thermal atomic layer deposition of TiSi2 on itself. The slab was cut from the crystal at rev-vdW-DF2's lattice (a = 4.805, b = 8.267, c = 8.541 Å), and is 7.5 Å thick, with its lowest 50% of atoms held and Si and Ti outermost. In rev-vdW-DF2 its surface energy is 10% above that of the lowest face that was tried, (111), at chemical potentials midway between those of the film's equilibria with its two neighbouring solids. In rev-vdW-DF2's tests of this slab with Cl, CO and an adatom, a finer k-mesh than the energies' moved an energy of adsorption by up to 0.01 eV (0.8%), a wider cell (where the site was the same) by 0.008 eV (0.5%), and more held layers by 0.01 eV (0.7%), where the percentages are of those energies' mean size. By rev-vdW-DF2's static energies this ending would take up more Si even at the film's Si-poor limit, so a lone fragment here binds to a face that would probably be partly covered. The film is taken to be this form of the crystal, though it may grow in another, or be amorphous.", "method": "Plane-wave PAW DFT in our DFT code. rev-vdW-DF2 made the structures and vibrations, from starts that learned potentials proposed, and r²SCAN+rVV10, optB88-vdW and RPBE are single points on those structures. optB88-vdW is close kin to rev-vdW-DF2, so their agreement shows little, and RPBE has no dispersion, so it binds large fragments too weakly. A star marks what is adsorbed. Each fragment is alone in its cell on a clean face, where a film that grows is crowded and rough. Energies are electronic, with no zero-point energy unless they say so. The slab is Ti24Si48, with its lowest 36 atoms held, in a cell of 1.11 nm² by 27.5 Å, with a dipole correction. Its k-mesh is 2×2 shifted for structures and 3×3 shifted for energies, which are extrapolated from a Gaussian smearing of 0.2 eV. Each energy had a search for lower electronic states. rev-vdW-DF2's also tested for a magnet, and the other methods have spin only where it found one. Wavenumbers are with the slab held still, so by the reduced mass the stretch of a bond to one of its atoms is too low, by up to about half where that atom is much the lighter. Reactants and products are each at their lowest found, and apart, from runs that aren't among those timed here. For a metal complex that any cycle doses, a whole silane, H2, O2, O3 and N2O, that is only among the forms in which it lands from the gas. Free molecules and solids were relaxed in rev-vdW-DF2 too, in cells and meshes of their own, and each method has one cutoff for them and the slab. Atoms count as bonded within 1.22 times the sum of their covalent radii plus 0.1 Å, and hollows of different stacking aren't told apart.", "search": "The learned potential PET-MAD began 18 scans and 40 guesses with the bonds half made, and refined the lowest, which it also tried at 24 other places. Another learned potential climbed from 32 copies of the lowest tops. DFT tried 2 of the lowest paths, and a lower one may exist. Moves between sites and conformers are taken to be faster than the step. One calculator jumped between all these structures, which is the likely cause of any warning on its trajectory's energy.", "known_errors": ["Against 15 barriers of small molecules on Ru, Rh, Ir and NiAl, derived from measurements (three are those of functionals that match molecular beams, one of them RPBE), the mean absolute error was 0.41 eV (46% of the mean size) in rev-vdW-DF2, 0.50 (55%) in r²SCAN+rVV10, 0.35 (39%) in optB88-vdW and 0.16 (18%) in RPBE. On average rev-vdW-DF2 put the 7 from the gas 0.56 eV (77%) too low, the 5 splittings on the surface 0.29 eV (31%) too low and the 3 recombinations 0.28 eV (22%) too high. In rev-vdW-DF2, 29 differences between them of over 0.2 eV (0.87 on average) were 58% off, and 86% had the right sign. So rev-vdW-DF2 missed our pass mark (0.2 eV and 25%, with differences under 50% off and 85% right in sign). RPBE met it. Trends between faces are barely tested. No measured case had a halogen, a precursor or a large ligand, or was on Mo or a silicide.", "A random 162 steps were searched again on PET-MAD alone, about three times as hard and from another seed. In rev-vdW-DF2 its top was over 0.1 eV lower (about 14% of a typical barrier) in 24, and that much higher in 11. Only 10 of the lower ones were converged saddles that lead to the products, and those were at most 0.5 eV lower.", "As a test of the program alone, VASP made r²SCAN+rVV10 single points on the same structures for 1099 steps of smaller fragments without spin. Its barriers differed from our DFT code's by a mean 0.004 eV (0.6% of their mean size), and by at most 0.03."], "outcome": "The top is a saddle that was converged on DFT's forces, with a negative curvature along its mode. DFT relaxations from its two sides gave the structures before and after it. Those could stop at 0.05 eV/Å, so either may be a shelf and no true minimum. The Si–I distance is already 3.27 Å in the minimum before this saddle, which is past what counts as a bond. ", "in_rev-vdW-DF2": {"apart": {"SiI3N(CH3)2*": "I to 1 Ti (×2)", "SiI2N(CH3)2*": "N to 1 Ti; Si to 2 Ti; I to 1 Ti", "I*": "I to 1 Ti"}, "along_the_path": {"before": {"eV_against_the_top_on_the_structures_mesh": 0.0, "parting_Si10–I13_Å": 3.27, "bonded": "Si to 1 Ti; I to 2 Ti; I to 1 Si and 1 Ti"}, "top": {"eV_against_the_top_on_the_structures_mesh": 0.0, "parting_Si10–I13_Å": 3.22, "bonded": "Si to 1 Ti; I to 2 Ti; I to 1 Si and 1 Ti"}, "after": {"eV_against_the_top_on_the_structures_mesh": -0.88, "parting_Si10–I13_Å": 5.34, "bonded": "Si to 1 Ti; I to 2 Ti; I to 1 Ti"}}, "at_the_top": {"bonds_to_the_slab_Å": {"Si10–Ti(s)": [2.65], "I12–Ti(s)": [2.81, 3.0], "I13–Si(s)": [2.77], "I13–Ti(s)": [3.04]}, "own_bonds_Å": {"C1–N5": 1.46, "N5–C6": 1.45, "N5–Si10": 1.72, "Si10–I11": 2.56, "Si10–I12": 2.97}, "bader_charge_e": -0.93, "bader_charges_e": {"C1": 0.33, "N5": -1.45, "C6": 0.34, "Si10": 1.14, "I11": -0.47, "I12": -0.47, "I13": -0.39}, "work_function_eV": {"clean": 4.38, "with_it": 4.37}, "d_band_centre_of_the_bonded_atoms_when_clean_eV": 1.04, "largest_move_of_a_slab_atom_Å": 0.17, "wavenumbers_cm-1": "22 27 35 50 55 62 69 72 79 85 100 105 134 155 174 197 235 295 370 391 648 967 1047 1071 1120 1149 1261 1392 1409 1419 1432 1439 1461 2883 2891 2929 2935 2992 3035", "structure_Å": "C1 0.00 0.00 3.49; H2 -0.71 -0.40 4.24; H3 0.96 -0.54 3.60; H4 -0.40 -0.21 2.49; N5 0.18 1.43 3.69; C6 0.69 1.75 5.01; H7 1.66 1.26 5.18; H8 -0.01 1.40 5.79; H9 0.82 2.84 5.13; Si10 -0.07 2.53 2.38; I11 -0.65 4.76 3.49; I12 2.79 3.31 2.19; I13 -3.19 1.74 2.30; Ti(s) -1.14 1.83 0.06; Ti(s) 3.44 2.15 -0.49; Ti(s) 2.53 5.04 -0.01; Si(s) -3.71 2.94 -0.14"}}, "notes": ["SiI3N(CH3)2* is taken as it lands from the gas, with no full bond from its Si to the slab. A form with one may be much lower, and may be the one in which it lands on another face.", "Past the top further bonds part, to give SiIN(CH3)2* + 2 I*, so the path doesn't end at the equation's products, and any backward rate follows only from detailed balance.", "In rev-vdW-DF2, r²SCAN+rVV10, optB88-vdW, RPBE the top lies below the reactants or the products, so the barrier is at least the rise to the higher of those."], "doubts": ["Some of these results are doubtful; see the notes after them."], "notes_on_the_results": {"doubts": ["On a rigid slab the saddle has no imaginary mode, so its lowest one is left out of the rates.", "On PET-MAD the molecule broke as it landed in 30 of 112 tries, so it probably also has a faster way to split than this one."]}, "run_times": ["a search for a fragment's poses with the learned potential PET-MAD (85 atoms): 2,529 s on 16 vCPUs (Intel Xeon).", "a search for a step's saddles with the learned potential PET-MAD (85 atoms): 1,140 s on 16 vCPUs (Intel Xeon).", "rev-vdW-DF2 search for a saddle and its ends in our DFT code, with the learned potential PET-MAD choosing the steps, 4 runs (85 atoms): 402 to 1,249 s each on 16 vCPUs (AMD EPYC, Intel Xeon).", "rev-vdW-DF2 relaxation of a slab in our DFT code (72 atoms): 31 s on 16 vCPUs (AMD EPYC).", "rev-vdW-DF2 single point on a slab in our DFT code, with a search for lower electronic states, 3 runs (72 to 85 atoms): 82 to 1,055 s each on 16 vCPUs (AMD EPYC, Intel Xeon).", "r²SCAN+rVV10 single point on a slab in our DFT code, with a search for lower electronic states, 2 runs (72 to 85 atoms): 234 to 293 s each on 16 vCPUs (Intel Xeon).", "optB88-vdW single point on a slab in our DFT code, with a search for lower electronic states, 2 runs (72 to 85 atoms): 39 to 97 s each on 16 vCPUs (AMD EPYC, Intel Xeon).", "RPBE single point on a slab in our DFT code, with a search for lower electronic states, 2 runs (72 to 85 atoms): 40 to 47 s each on 16 vCPUs (AMD EPYC).", "searches for saddles and their ends with a learned potential, and not DFT (85 atoms): 42 s on one shared H100.", "rev-vdW-DF2 force constants of an adsorbate by finite differences in our DFT code, 3 runs (85 atoms): 337 to 487 s each on 16 vCPUs (AMD EPYC, Intel Xeon)."]}